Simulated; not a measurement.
{"property": "capture of carriers at a defect's level", "host": "bixbyite In₂O₃", "formula": "In2O3", "space_group": "Ia-3", "defect": "Si on a site of In next to an interstitial F", "symbol": "Si_In–F_i", "level": "(+1/0)", "lies_on": "site 2 of In's 2 kinds (6 O at a mean 2.19 Å in the crystal)", "method": "Every value is calculated by DFT, and not measured, in our plane-wave PAW DFT code. Each is under its method's name: the screened hybrid HSE06; DD-r²SCAN, which is r²SCAN with a share of 1/ε∞ = 0.232 of unscreened exact exchange; the middle-range hybrid HISS; or plain r²SCAN, whose gap is too narrow. The cell has 160 sites, on r²SCAN's lattice, with one mean-value k-point and smooth cutoffs centred on 510 eV (HSE06 and HISS) and 570 eV (DD-r²SCAN and r²SCAN). Each charge's start came from a search of many sites, shapes and spins in r²SCAN and HSE06, on an earlier build. HSE06 relaxed those starts. To find two states that a downhill path joins, one charge's structure is then given the other charge and relaxed. Each method relaxed both states at those spins, and followed each along the line through the minima, with closed shells kept unpolarised. Lower electronic states were searched for at both minima's structures, and not at the other points. The points take a looser SCF tolerance than the default, which moved a test's energy by under 0.2 meV. Where the carrier leaves its orbital on the defect, the difference of the two curves is extended as a straight line. Levels have Kumagai and Oba's correction (Phys. Rev. B 89, 195205), and count from that method's own band edges. The ions beyond the cell are added, as a second vibration that a point charge displaces, to the relaxation energies, Huang–Rhys factors, light, barriers and cross-sections. Cross-sections follow Alkauskas, Yan and Van de Walle (Phys. Rev. B 90, 075202), on each method's anharmonic curves. All take HSE06's electron–phonon coupling with the bands within 26 meV of the edge, uncorrected for the cell's charge, and a point charge's Sommerfeld factor at HSE06's harmonic mean mass. That analysis is by our own code. There is no spin–orbit coupling, dispersion term, vibrational entropy or narrowing of the gap by vibrations.", "lab_check": {"result": "This kind missed most of the marks that were set before it was compared with measurements. Only its levels passed. The figures are HSE06's, mostly for Si, Ge and GaN, and no gate oxide or silicon nitride was checked.", "levels": "Passed in HSE06 and DD-r²SCAN, and missed in the other two. 55 of 57 were found, and missed by 0.13 eV on average (10% of the gap), and by up to 0.67. DD-r²SCAN's missed by 0.13, HISS's by 0.18 and r²SCAN's by 0.28. Differences within a host missed by 0.14 eV, which is 90% of their mean size, though those over 0.2 eV had the right sign in 93% of pairs. The only three in oxides (Ga₂O₃ and ZnO) were all about 0.4 eV too shallow (34 to 71% of their depth). HSE06's gaps of GaN and AlN are 8% too narrow, and the other hybrids' 5 to 16% too wide. Oxides' gaps may be further off.", "relaxation_energies": "Missed. 20 were too large by 0.17 eV on average (53% of the measured mean), as an offset and not a factor, and the other hybrids' were larger still. In GaN about 0.07 eV of that comes from how the measured ones are defined. Changes within a host were good to 28%, and those over 0.1 eV had the right sign in 96% of pairs. Ten phonon energies were 37% too low, largely as they leave out the ions beyond the cell.", "light": "Missed. All 16 energies were too low, by 0.45 eV on average (17%; DD-r²SCAN's missed by 12% and HISS's by 11%) and by up to 1.3 in ZnO, though changes over 0.2 eV within a host all had the right sign. Ten widths in GaN were within 11% on average, but their order was unreliable.", "cross_sections": "Missed badly. 30 of 44 got a value. The 16 that release under three times their relaxation energy were off by a median factor of 10, and by up to 10⁵. The other 14 were off by a median factor of about 6,000, and by up to 10¹⁰ or more, nearly all too low, as were all 7 at attractive centres.", "barriers": "Missed. The cross-sections' own had a value for only 11, which missed by 0.02 eV on average, or as much as their size. Of the 16 classical barriers on the curves, 8 were under 0.1 eV, and the rest were 0.12 to 2.3 eV. So a high barrier or a small cross-section here doesn't show that the real capture is slow."}, "known_error": "A random sample, of 69 levels of 25 defects, was repeated in HSE06 in a cell about twice as large, at one k-point. In gaps over 2 eV the levels moved by 0.3% of the gap on average, the relaxation energies by 1.5% of their mean and the barriers by 5% of theirs. In narrower gaps those were 1.3%, 7% and 27%, the last mostly in a few cases. Cross-sections typically moved under twofold, but at worst by over 10⁵ (in Ge). By the later, fuller set of those repeats, about one in nine distances between the minima, and one in seven Huang–Rhys factors, moved by 10% or more. Searching 26 crossings in all coordinates changed their barriers by about 20% of their mean, and lowered 5 by over 0.1 eV. In a small cell, VASP's HSE06 repeated 172 sums of the two relaxation energies to 0.3% of their mean in the wider gaps, and to 0.5% in the narrower. In one more it ended in another electronic state, and was 55% higher. A barrier that rests on an extended curve is rough. Searching 61 defects again, with three times the random moves, found a lower state at 7 of their 183 stable charges (4%).", "definitions": "Q is the mass-weighted distance along the straight line from the higher charge's minimum (x = 0) to the lower's (x = 1). A charge's relaxation energy is its energy at the other's structure above its own minimum. Its phonon energy is from the cell's curvature along Q about that minimum, and its Huang–Rhys factor counts the phonons in its relaxation. A barrier on the curves is the least classical energy at which the two states meet, with the carrier at its band's edge. Tunnelling or a crossing off the line can make a real activation energy far lower, and a repulsive centre's field adds to it. Marcus's is (released − λ)²/4λ, for the mean relaxation energy λ, where the two are within twofold. A capture is inverted if it releases more than the final charge's relaxation energy. Light's energies are vertical ones, between the level and that band's edge. They're given where they lie in the gap and both charges keep the carrier on the defect, and don't show that it glows. A width is at half height, for a Gaussian. It takes one vibration along the line for all those in the cell, and so is narrower than they would give wherever soft and stiff ones both take part. A cross-section is for direct capture by many phonons alone, into one final structure, and is the coefficient over √(3kT/m), with the density-of-states mass. It leaves out capture through excited or hydrogen-like states, other vibrations, Auger capture and light, so a real one can be far larger. The carrier is taken to be in its band, though many oxides trap holes by themselves. A host's atom between the sites, with an empty site beside it, has sometimes just swung aside by about 1 Å, with its bonds whole. A small v is a vacancy.", "notes_with_values_in_HSE06_unless_they_name_another_method": ["In this host HSE06 traps a hole with no defect, about 0.12 eV from its band's edge. So a defect binds one only by as much as its level is deeper than that.", "Some of these results are doubtful; see the notes after them."], "band_gap_eV": {"HSE06": 2.6, "DD-r²SCAN": 3.52, "HISS": 3.55, "r²SCAN": 1.67}, "level_above_valence_band_eV": {"HSE06": 1.25, "DD-r²SCAN": 1.75, "HISS": 1.67, "r²SCAN": 0.54}, "distance_between_the_minima_u½Å": {"HSE06": 5.44, "DD-r²SCAN": 5.81, "HISS": 5.6, "r²SCAN": 5.41}, "longest_move_of_an_atom_Å": {"HSE06": 0.72, "DD-r²SCAN": 0.8, "HISS": 0.72, "r²SCAN": 0.74}, "part_of_each_relaxation_energy_from_ions_beyond_the_cell_eV": 0.22, "states": [{"charge": 1, "net_spin_μB": 1, "structure_in_HSE06": "One O lies between the sites, with 1 Si at 1.63 Å, 4 O at 2.13 to 2.76 Å, 1 In at 2.28 Å and 1 F at 2.42 Å. One F lies between the sites, with 2 In at 2.07 Å and 4 O at 2.42 to 2.64 Å. One Si lies 0.51 Å from a 6-fold site of In, with 4 O at 1.63 to 1.67 Å. A 4-fold site of O is empty, 1.19 Å from the O, 1.23 Å from the F and 2.64 Å from the Si.", "relaxation_is_a_rough_one_from_an_extended_curve_in": "r²SCAN", "relaxation_energy_eV": {"HSE06": 1.3, "DD-r²SCAN": 1.42, "HISS": 1.52, "r²SCAN": 0.91}, "phonon_energy_meV": {"HSE06": 22, "DD-r²SCAN": 22, "HISS": 23, "r²SCAN": 19}, "Huang_Rhys_factor": {"HSE06": 53.0, "DD-r²SCAN": 59.0, "HISS": 60.0, "r²SCAN": 39.0}}, {"charge": 0, "net_spin_μB": 0, "structure_in_HSE06": "One F lies between the sites, with 4 In at 2.13 to 2.60 Å and 5 O at 2.48 to 2.61 Å. One Si lies 0.38 Å from a 6-fold site of In, with 4 O at 1.64 to 1.69 Å. Those two atoms are 3.98 Å apart.", "relaxation_energy_eV": {"HSE06": 1.93, "DD-r²SCAN": 2.03, "HISS": 2.13, "r²SCAN": 1.68}, "phonon_energy_meV": {"HSE06": 23, "DD-r²SCAN": 23, "HISS": 23, "r²SCAN": 23}, "Huang_Rhys_factor": {"HSE06": 76.0, "DD-r²SCAN": 82.0, "HISS": 84.0, "r²SCAN": 66.0}}], "electron_capture": {"reaction": "Si_In–F_i(+1) + e⁻ → Si_In–F_i(0)", "centre": "attractive", "energy_released_eV": {"HSE06": 1.36, "DD-r²SCAN": 1.77, "HISS": 1.88, "r²SCAN": 1.12}, "barrier_on_the_curves_eV": {"HSE06": 0.04, "DD-r²SCAN": 0.01, "HISS": 0.01, "r²SCAN": 0.05}, "Marcus's_barrier_eV": {"HSE06": 0.01, "DD-r²SCAN": 0.0, "HISS": 0.0, "r²SCAN": 0.01}, "absorbed_light_that_frees_the_carrier_eV": {"DD-r²SCAN": 3.19, "HISS": 3.4}, "doubts_on_the_cross_section": "An attractive centre often captures much faster through its hydrogen-like states.", "direct_multiphonon_cross_section_at_300_K_cm²": {"HSE06": 2.9e-15, "DD-r²SCAN": 1.2e-14, "HISS": 1.1e-14, "r²SCAN": 2.4e-15}, "its_range_among_the_hybrids_in_decades": 0.6, "in_HSE06": {"coupling_eV_per_u½Å": 0.0088, "coupling_taken_at": "Si_In–F_i(0)", "Sommerfeld_factor_at_300_K": 7.3, "coefficient_at_300_K_cm³_per_s": 7.3e-08, "cross_section_cm²": {"150 K": 3e-15, "450 K": 2.5e-15}, "its_activation_energy_near_300_K_eV": -0.01}}, "hole_capture": {"reaction": "Si_In–F_i(0) + h⁺ → Si_In–F_i(+1)", "centre": "neutral", "energy_released_eV": {"HSE06": 1.25, "DD-r²SCAN": 1.75, "HISS": 1.67, "r²SCAN": 0.54}, "barrier_rests_on_an_extended_curve_in": "DD-r²SCAN, HISS and r²SCAN", "barrier_on_the_curves_eV": {"HSE06": 0.0, "DD-r²SCAN": 0.04, "HISS": 0.01, "r²SCAN": 0.06}, "Marcus's_barrier_eV": {"HSE06": 0.02, "DD-r²SCAN": 0.0, "HISS": 0.0, "r²SCAN": 0.11}, "emitted_light_eV": {"DD-r²SCAN": 0.33, "HISS": 0.15}, "doubts_on_the_cross_section": "A value over 8.5e-15 cm² passes what s-wave scattering allows at 300 K, so it only shows that the capture is very fast.", "direct_multiphonon_cross_section_at_300_K_cm²": {"HSE06": 1.9e-14, "DD-r²SCAN": 6.9e-15, "HISS": 1.5e-14, "r²SCAN": 2.3e-15}, "its_range_among_the_hybrids_in_decades": 0.4, "in_HSE06": {"coupling_eV_per_u½Å": 0.0091, "coupling_taken_at": "Si_In–F_i(+1)", "Sommerfeld_factor_at_300_K": 1.0, "coefficient_at_300_K_cm³_per_s": 9.8e-08, "cross_section_cm²": {"150 K": 3.1e-14, "450 K": 1.3e-14}, "its_activation_energy_near_300_K_eV": -0.02}}, "agreement_between_methods": {"the_level_lies": {"in the gap's lower half": "HSE06, DD-r²SCAN, HISS and r²SCAN"}, "the_lower_barrier_on_the_curves_is": {"neither, within 0.05 eV or both too high": "HSE06, DD-r²SCAN, HISS and r²SCAN"}, "the_electron's_capture_is": {"not inverted": "HSE06, DD-r²SCAN, HISS and r²SCAN"}, "the_hole's_capture_is": {"not inverted": "HSE06 and r²SCAN", "inverted": "DD-r²SCAN and HISS"}, "range_of_λ_among_the_hybrids_as_percent_of_its_mean": 12}, "atoms_in_HSE06": {"orbital_that_takes_the_carrier": "By Löwdin's projections at x = 0.5 and one k-point, which can make like atoms differ, it has 50% on O5 (mostly p) and 37% on O1 (mostly p), and 1% on the half of the atoms that is furthest from the defect.", "bonds_and_near_distances_that_change_most_Å_from_+1_to_0": ["In2–O1 3.055 → 2.484", "O1–O5 2.13 → 2.68", "In5–O4 2.274 → 2.405", "In2–O7 2.268 → 2.386", "In4–O5 2.159 → 2.064", "In6–O3 2.445 → 2.352", "O11–In3 2.224 → 2.311"], "columns": "atom | place at x = 0, in Å from the defect's middle | move to x = 1, in Å | moments at x = 0 and 1, in μB | Bader charges likewise", "nearest_atoms": ["O1 | 0.02 0.08 0.68 | -0.12 0.06 -0.46 | 0.44 0.00 | -1.24 -1.56", "F1 | 0.56 0.56 -1.64 | -0.15 -0.12 -0.69 | 0.01 0.00 | -0.80 -0.80", "Si1 | -0.88 -1.05 1.40 | 0.04 0.11 -0.21 | 0.01 0.00 | 3.28 3.27", "O2 | -1.85 -1.83 0.31 | -0.04 0.00 -0.08 | 0.01 0.00 | -1.54 -1.53", "O3 | -1.94 -0.15 2.32 | 0.04 0.07 -0.14 | 0.00 0.00 | -1.52 -1.51", "O4 | -0.03 -2.05 2.44 | 0.01 0.09 -0.17 | 0.00 0.00 | -1.53 -1.54", "In1 | 1.83 -1.06 -1.45 | -0.10 0.07 -0.03 | 0.00 0.00 | 2.02 2.02", "In2 | -0.87 2.05 -1.49 | 0.03 -0.17 0.10 | 0.00 0.00 | 2.02 2.03", "O5 | 0.85 0.72 2.53 | 0.06 0.02 0.09 | 0.49 0.00 | -1.01 -1.30", "In3 | 1.73 1.59 0.78 | -0.06 -0.05 0.09 | 0.00 0.00 | 2.01 1.98", "O6 | 2.82 0.48 -2.82 | 0.03 0.01 0.02 | 0.00 0.00 | -1.30 -1.30", "O7 | 0.77 2.85 -2.83 | 0.04 0.02 0.03 | 0.00 0.00 | -1.30 -1.30", "O8 | -1.99 0.45 -2.35 | -0.09 -0.02 0.02 | 0.00 0.00 | -1.30 -1.29", "O9 | 0.36 3.06 -0.03 | 0.00 -0.03 0.01 | 0.00 0.00 | -1.30 -1.30", "O10 | 0.86 -2.48 -0.23 | 0.00 -0.01 -0.06 | 0.01 0.00 | -1.29 -1.30", "In4 | 1.71 -0.90 3.67 | 0.01 0.05 -0.01 | 0.01 0.00 | 1.98 1.97", "In5 | -0.86 -3.79 3.64 | 0.01 0.02 -0.02 | 0.00 0.00 | 1.98 1.96", "O11 | 3.13 2.80 -0.46 | -0.01 -0.01 0.03 | 0.00 0.00 | -1.31 -1.31", "In6 | -3.38 1.64 1.47 | 0.02 -0.01 0.01 | 0.00 0.00 | 1.98 1.98"]}, "curves_in_HSE06": {"columns": "x | Q in u½Å | the cell's energy in eV above its own minimum, of Si_In–F_i(+1) | of Si_In–F_i(0). Brackets mark a point that the curve leaves out, as one charge's electrons are changing their state there or before it, and a dash one that wasn't obtained.", "points": ["-0.98 | -5.32 | 1.921 | –", "-0.76 | -4.13 | 1.437 | –", "-0.54 | -2.92 | 0.642 | (3.329)", "-0.31 | -1.67 | 0.186 | (2.724)", "0.00 | 0.00 | 0.000 | 1.710", "0.17 | 0.91 | 0.043 | 1.186", "0.33 | 1.81 | 0.158 | 0.762", "0.50 | 2.72 | 0.332 | 0.434", "0.67 | 3.62 | 0.553 | 0.197", "0.83 | 4.53 | 0.811 | 0.051", "1.00 | 5.44 | 1.082 | 0.000", "1.28 | 6.95 | (1.411) | 0.162", "1.53 | 8.30 | – | 0.641", "1.75 | 9.51 | – | 1.453", "1.95 | 10.63 | – | 2.666"]}, "host_crystal": {"primitive_cell_Å": ["5.0785 5.0785 5.0785", "5.0785 -5.0785 -5.0785", "-5.0785 5.0785 -5.0785"], "supercell_matrix": [[-1, 1, 0], [-1, -1, -2], [-1, -2, -1]], "nearest_image_Å": 14.4, "means_over_directions_in_r²SCAN": {"optical_permittivity": 4.31, "static_permittivity": 10.5, "mean_longitudinal_optical_phonon_meV": 70}, "masses_of_one_band_and_valley_in_HSE06": {"electron": {"density_of_states": 0.22, "harmonic_mean": 0.22}, "hole": {"density_of_states": 5.0, "harmonic_mean": 4.4}}}, "notes_on_the_results": {"notes_with_values_in_HSE06_unless_they_name_another_method": ["The search for starts, in HSE06 or r²SCAN, met a state a little under its own lowest Si_In–F_i(+1), at this charge or another, in which the host had rearranged further or another defect had formed. That state wasn't taken as a start.", "In Si_In–F_i(0) the parts have moved apart.", "In HSE06, DD-r²SCAN, HISS and r²SCAN an atom moves by over 0.6 Å, so one straight vibration describes the change only roughly."]}, "run_times": ["HSE06 relaxation and search for lower electronic states in our DFT code, 3 runs (161 atoms): 23 to 30 s each on one H100.", "HSE06 in our DFT code: both charges' relaxations, the points of both curves, and the searches for lower electronic states (161 atoms): 227 s on one H100.", "HSE06 relaxation of the perfect supercell, and band edges in the primitive cell, in our DFT code (160 atoms): 18 s on one H200.", "HSE06 electron–phonon couplings with the band edges in our DFT code (161 atoms): 230 s on one H100.", "DD-r²SCAN in our DFT code: both charges' relaxations, the points of both curves, and the searches for lower electronic states (161 atoms): 335 s on one H100.", "DD-r²SCAN relaxation of the perfect supercell, and band edges in the primitive cell, in our DFT code (160 atoms): 16 s on one H100.", "HISS in our DFT code: both charges' relaxations, the points of both curves, and the searches for lower electronic states (161 atoms): 341 s on one H100.", "HISS relaxation of the perfect supercell, and band edges in the primitive cell, in our DFT code (160 atoms): 38 s on one H200.", "r²SCAN in our DFT code: both charges' relaxations, the points of both curves, and the searches for lower electronic states (161 atoms): 1,307 s on 32 vCPUs (Intel Xeon 6975P-C).", "r²SCAN relaxation of the perfect supercell, and band edges in the primitive cell, in our DFT code (160 atoms): 84 s on 32 vCPUs (Intel Xeon)."]}